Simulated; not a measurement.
{"material": "amorphous Si₃₉Al₃₃Sr₂₈ oxide", "family": "silicate glasses and oxynitrides", "design": {"base": "Si", "second": "Sr", "second_percent": 28, "third": "Al", "third_percent": 33, "fourth": null, "fourth_percent": 0, "nitrogen": 0}, "nominal_atomic_percent": {"Al": 12.92, "O": 60.86, "Si": 15.26, "Sr": 10.96}, "method": "One cell of this glass, which learned potentials quenched from the melt and DFT then relaxed. One cell's values scatter about the glass's. Springs kept the hot anions from pairing. So fast a quench leaves more disorder than a real glass has, and the composition may really crystallise or unmix. VASP then calculated the cells in r²SCAN+rVV10 at one k-point, without spin. A cell counts as relaxed if no force is over 0.15 eV/Å. A learned potential proposes how the ions follow a strain or a field, and directions in which it slides are pinned. That can leave one cell's modulus a fifth too high. The moduli are Voigt's averages, an upper bound. Neighbours are counted within 1.32 times the cation's usual distance to its three nearest anions, and their means are over the cations. The mean bond length averages each kind of bond's median. The formation energy is from the elements' crystals and molecules, whose runs had their own cutoff and k-meshes, with no correction. The electrons' responses are plain r²SCAN's. The spectrum is of independent electrons on a finer mesh, with the empty bands raised by HSE06's shift. Tauc's line is fitted where α is 30,000 to 200,000 per cm, and no gap is given where it ends well below the cells' lowest transitions. The index is at 633 nm, from ε∞ in a finite field, with that spectrum's dispersion.", "check_against_measurements": {"summary": "Against measurements on dense films and bulk glasses of oxides and oxynitrides, this method's mean error, and its root-mean-square error in a change, were: density 1% low and 5% (45 cases); Young's modulus 18% low and 21% (29 cases); index 1% high and 3% (34 cases); dielectric constant κ 3% low and 37% (76 cases); Tauc gap 13% low and 23% (31 cases, and 1 with no value). Over amorphous materials of all sorts, they were 1% high and 2% for 50 bond lengths, and 1% high and 13% for 53 coordination numbers. No formation energy or thermal conductivity was compared.", "properties": {"density": {"bar": "met", "least_change_taken_as_resolved": "12%"}, "Young's modulus": {"bar": "missed, with an error in a change of 21% (23% among films), against a bar of 11% and 64% for predicting no change", "least_change_taken_as_resolved": "26%"}, "refractive index": {"bar": "missed, with an error in a change of 4.1% among films, against a bar of 3.5% and 19% for predicting no change", "least_change_taken_as_resolved": "7%"}, "dielectric constant κ": {"bar": "missed, with an error in a change of 37% (45% among films), against a bar of 15% and 90% for predicting no change", "least_change_taken_as_resolved": "45%"}, "Tauc gap": {"bar": "missed, with an error in a change of 23%, against a bar of 9% and 39% for predicting no change", "least_change_taken_as_resolved": "26%"}, "mean bond length": {"bar": "missed, with an error in a change of 2.7% among films, against a bar of 2% and 22% for predicting no change", "least_change_taken_as_resolved": "4%"}, "mean coordination number": {"bar": "missed, with an error in a change of 13% (15% among films), against a bar of 10% and 69% for predicting no change", "least_change_taken_as_resolved": "17%"}}}, "atoms_in_the_cell": {"Al": 12, "O": 58, "Si": 15, "Sr": 10}, "density_g_per_cm3": 3.152, "youngs_modulus_gpa": 76.807, "mean_coordination": 4.811, "mean_bond_length_angstrom": 2.04, "formation_energy_ev_per_atom": -3.189, "static_dielectric_constant": 7.03, "refractive_index": 1.597, "tauc_gap_ev": 5.993, "bulk_modulus_gpa": 64.117, "shear_modulus_gpa": 29.533, "electronic_dielectric_constant": 2.512, "hse06_gap_between_levels_at_gamma_ev": 5.248, "failures": [], "structure_from_the_learned_potential": {"cubic_cell_side_angstrom": 11.051, "positions_angstrom": {"Al": [[10.136, 3.857, 6.092], [1.967, 7.104, 10.888], [6.593, 9.465, 2.377], [10.483, 1.843, 8.294], [3.766, 10.659, 3.063], [1.653, 5.021, 4.93], [2.725, 8.042, 4.11], [3.198, 5.9, 2.456], [7.47, 10.279, 10.651], [6.078, 5.176, 6.164], [8.843, 1.253, 4.411], [9.408, 11.034, 1.372]], "O": [[8.78, 1.447, 7.566], [4.435, 1.504, 8.805], [7.211, 8.315, 3.556], [7.949, 7.219, 7.686], [5.759, 8.501, 1.124], [9.868, 4.506, 2.447], [6.33, 6.618, 5.241], [3.724, 7.393, 5.467], [3.145, 3.666, 10.302], [10.779, 0.069, 7.728], [4.402, 4.695, 2.498], [9.422, 5.068, 7.186], [2.006, 5.634, 6.552], [1.907, 8.822, 7.068], [5.499, 10.502, 3.235], [7.11, 1.389, 4.728], [8.377, 5.636, 9.686], [9.285, 1.08, 2.755], [11.018, 1.056, 0.837], [2.163, 6.204, 3.807], [1.014, 1.546, 9.439], [1.353, 5.654, 9.902], [3.49, 9.959, 1.44], [4.421, 5.055, 6.667], [3.811, 9.84, 8.843], [9.084, 10.954, 10.592], [8.677, 6.122, 4.333], [3.765, 7.232, 8.062], [1.794, 8.224, 9.505], [6.778, 5.827, 2.633], [6.832, 4.858, 7.725], [9.986, 8.348, 8.998], [6.395, 3.086, 2.709], [1.066, 8.034, 0.986], [10.478, 7.011, 2.763], [6.202, 4.389, 0.496], [9.49, 10.991, 5.418], [10.32, 9.593, 1.856], [4.677, 2.357, 4.709], [2.236, 5.543, 1.064], [7.415, 8.75, 9.734], [10.932, 5.064, 4.833], [2.527, 1.401, 5.879], [8.385, 9.772, 7.456], [1.12, 8.723, 3.628], [5.756, 10.829, 7.352], [2.197, 3.47, 4.343], [9.649, 2.717, 4.905], [7.646, 10.372, 1.377], [9.894, 2.609, 9.878], [6.646, 3.827, 5.261], [3.298, 9.706, 4.443], [0.156, 3.059, 7.228], [5.957, 11.048, 10.099], [2.917, 1.189, 3.181], [3.719, 7.504, 0.021], [3.741, 7.607, 2.587], [0.783, 3.451, 0.404]], "Si": [[3.078, 2.086, 4.554], [5.936, 4.551, 2.072], [8.489, 8.531, 8.525], [0.206, 8.379, 2.321], [6.21, 2.639, 4.266], [9.996, 5.675, 3.51], [0.167, 2.108, 10.695], [9.305, 11.033, 7.026], [2.843, 8.623, 8.336], [7.246, 6.749, 3.919], [3.488, 6.371, 6.669], [4.985, 11.011, 8.738], [1.934, 4.494, 10.893], [8.21, 5.633, 8.102], [4.144, 8.496, 1.23]], "Sr": [[8.754, 4.14, 0.354], [6.013, 6.726, 10.205], [6.533, 2.102, 7.228], [0.248, 9.997, 10.202], [2.56, 2.842, 7.906], [1.142, 10.477, 5.587], [0.277, 6.726, 7.984], [5.574, 9.277, 5.497], [4.718, 2.101, 0.125], [0.197, 2.556, 2.86]]}}, "structure_relaxed_by_dft": {"cubic_cell_side_angstrom": 11.033, "positions_angstrom": {"Al": [[10.111, 3.853, 6.091], [1.97, 7.075, 10.886], [6.581, 9.477, 2.364], [10.474, 1.847, 8.293], [3.733, 10.661, 3.046], [1.639, 5.024, 4.937], [2.716, 8.039, 4.113], [3.207, 5.893, 2.484], [7.456, 10.274, 10.628], [6.056, 5.16, 6.121], [8.836, 1.243, 4.401], [9.399, 11.02, 1.361]], "O": [[8.768, 1.457, 7.559], [4.427, 1.505, 8.761], [7.206, 8.314, 3.526], [7.886, 7.205, 7.681], [5.747, 8.517, 1.113], [9.89, 4.481, 2.45], [6.288, 6.599, 5.186], [3.716, 7.399, 5.47], [3.166, 3.656, 10.291], [10.765, 0.074, 7.725], [4.42, 4.694, 2.535], [9.387, 5.068, 7.165], [1.994, 5.633, 6.559], [1.903, 8.804, 7.065], [5.471, 10.513, 3.202], [7.105, 1.368, 4.712], [8.34, 5.613, 9.668], [9.274, 1.081, 2.745], [11.005, 1.028, 0.842], [2.152, 6.212, 3.817], [1.016, 1.547, 9.427], [1.347, 5.621, 9.911], [3.452, 9.942, 1.432], [4.402, 5.032, 6.632], [3.811, 9.814, 8.851], [9.069, 10.953, 10.553], [8.647, 6.093, 4.327], [3.77, 7.207, 8.065], [1.793, 8.186, 9.501], [6.798, 5.829, 2.572], [6.801, 4.824, 7.684], [9.956, 8.309, 8.996], [6.42, 3.072, 2.665], [1.064, 7.994, 1.001], [10.442, 7.005, 2.785], [6.172, 4.379, 0.465], [9.476, 10.967, 5.411], [10.287, 9.561, 1.835], [4.673, 2.332, 4.631], [2.266, 5.521, 1.081], [7.392, 8.738, 9.736], [10.905, 5.06, 4.844], [2.552, 1.415, 5.894], [8.372, 9.758, 7.458], [1.11, 8.719, 3.634], [5.749, 10.796, 7.327], [2.199, 3.484, 4.343], [9.635, 2.709, 4.903], [7.64, 10.376, 1.367], [9.889, 2.625, 9.884], [6.627, 3.817, 5.215], [3.293, 9.703, 4.432], [0.158, 3.072, 7.228], [5.954, 0.018, 10.07], [2.838, 1.183, 3.192], [3.716, 7.48, 0.031], [3.746, 7.6, 2.597], [0.817, 3.416, 0.442]], "Si": [[3.066, 2.094, 4.548], [5.938, 4.544, 2.053], [8.456, 8.51, 8.519], [0.197, 8.361, 2.327], [6.214, 2.617, 4.226], [9.982, 5.655, 3.518], [0.177, 2.095, 10.697], [9.289, 11.016, 7.023], [2.843, 8.598, 8.336], [7.233, 6.743, 3.884], [3.482, 6.361, 6.663], [4.976, 10.991, 8.713], [1.949, 4.469, 10.902], [8.166, 5.616, 8.081], [4.133, 8.489, 1.232]], "Sr": [[8.743, 4.155, 0.384], [5.989, 6.721, 10.197], [6.506, 2.101, 7.206], [0.246, 9.962, 10.182], [2.568, 2.868, 7.9], [1.154, 10.477, 5.591], [0.268, 6.694, 7.995], [5.561, 9.265, 5.471], [4.795, 2.138, 0.07], [0.222, 2.519, 2.867]]}}, "run_times": ["melt and quench on the learned potential PET-MAD-S 1.6 (with VASP's single points, to correct its pressure), 6 runs (95 to 102 atoms): 6,938 to 9,009 s each on 4 vCPUs (AMD EPYC).", "r²SCAN+rVV10 relaxation in VASP, 6 runs (95 to 102 atoms): 384 to 1,724 s each on 16 vCPUs (AMD EPYC, Intel Xeon).", "r²SCAN response to a field in VASP, 4 runs (95 to 102 atoms): 631 to 1,590 s each on 16 vCPUs (AMD EPYC, Intel Xeon).", "r²SCAN response to a field in VASP (again, by damped steps, as the Born charges had missed their sum rule) (97 atoms): 2,276 s on 16 vCPUs (AMD EPYC).", "r²SCAN+rVV10 force constants in VASP, 4 runs (95 to 102 atoms): 432 to 1,321 s each on 16 vCPUs (AMD EPYC, Intel Xeon).", "r²SCAN+rVV10 elastic constants in VASP, 6 runs (95 to 102 atoms): 811 to 1,692 s each on 16 vCPUs (AMD EPYC, Intel Xeon).", "HSE06 levels in VASP, 4 runs (95 to 102 atoms): 165 to 212 s each on 16 vCPUs (AMD EPYC, Intel Xeon).", "r²SCAN optical spectrum in VASP, 4 runs (95 to 102 atoms): 451 to 881 s each on 16 vCPUs (AMD EPYC, Intel Xeon)."]}